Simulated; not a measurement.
{"step": "Si2H6* + Br* → SiH3SiH2* + HBr*", "covered_by": "Br*, 6 in the cell, or 5.3 a nm²", "face": "Mo(110)", "about": "Part of a network of reactions for the thermal atomic layer deposition of Mo on itself. The slab was cut from the crystal at rev-vdW-DF2's lattice (a = 3.149 Å), and is 6.7 Å thick, with its lowest 50% of atoms held. In rev-vdW-DF2's tests of this slab with Cl, CO and an adatom, a finer k-mesh than the energies' moved an energy of adsorption by up to 0.03 eV (1.5%), a wider cell (where the site was the same) by 0.02 eV (0.8%), and more held layers by 0.02 eV (0.9%), where the percentages are of those energies' mean size. ", "method": "Plane-wave PAW DFT in our DFT code. rev-vdW-DF2 made the structures and vibrations, from starts that learned potentials proposed, and r²SCAN+rVV10, optB88-vdW and RPBE are single points on those structures. optB88-vdW is close kin to rev-vdW-DF2, so their agreement shows little. RPBE has no dispersion, so it binds large fragments too weakly, to the slab and to each other. A star marks what is adsorbed. Energies are electronic, with no zero-point energy unless they say so. PET-MAD ran with D3 dispersion. The slab is Mo64, with its lowest 32 atoms held, in a cell of 1.12 nm² by 25 Å, with a dipole correction. Its k-mesh is 2×2 shifted for structures and 3×3 for energies, which are extrapolated from a Gaussian smearing of 0.2 eV. Each energy had a search for lower electronic states. rev-vdW-DF2's also tested for a magnet, and the other methods have spin only where it found one. In a bond or a structure the slab's atoms are marked (s) and the layer's (l), and z is from the slab's highest atom under the layer alone. Atoms count as bonded within 1.22 times the sum of their covalent radii plus 0.1 Å, and hollows of different stacking aren't told apart. Wavenumbers are with the slab held still, so by the reduced mass the stretch of a bond to one of its atoms is too low, by up to about half where that atom is much the lighter. The layer is held still too, so the stretch of a heavy atom's bond to one of its light atoms can be several times too low. The layer's copies are spectators, and whatever the equation names is added to them. Every structure has that same count, which stay whole on the slab but are arranged anew, and its energy is taken against the layer alone, as its own search arranged it, which needn't be the lowest way. What is added can squeeze the spectators into the rest of a small cell, which can cost more than on a wide face at this coverage. Only a metal atom that is added, bare or in a complex, may bond to spectators, and not if one of its ligands is their like. Any other bond to one counts as another species, and so as another step. Whether such a layer would form, or last at a process's temperature, isn't tested here. Each reactant and product is at its lowest found, in a cell of its own with the whole layer. But Si2H6* was sought by landing the free molecule, so a lower form may lie behind a barrier. A path may pass through such a form, and the values still count from the given one.", "the_layer_alone_in_rev-vdW-DF2": {"copies_by_their_bonds": {"Br to 3 Mo": 6}}, "search": "The learned potential PET-MAD began 36 scans and 80 guesses with the bonds half made, and refined the lowest.", "known_errors": ["Against 15 barriers of small molecules on Ru, Rh, Ir and NiAl, derived from measurements (three are those of functionals that match molecular beams, one of them RPBE), the mean absolute error was 0.41 eV (46% of the mean size) in rev-vdW-DF2, 0.50 (55%) in r²SCAN+rVV10, 0.35 (39%) in optB88-vdW and 0.16 (18%) in RPBE. On average rev-vdW-DF2 put the 7 from the gas 0.56 eV (77%) too low, the 5 splittings on the surface 0.29 eV (31%) too low and the 3 recombinations 0.28 eV (22%) too high. In rev-vdW-DF2, 29 differences between them of over 0.2 eV (0.87 on average) were 58% off, and 86% had the right sign. So rev-vdW-DF2 missed our pass mark (0.2 eV and 25%, with differences under 50% off and 85% right in sign). RPBE met it. Trends between faces are barely tested. No measured case had a halogen, a precursor or a large ligand, or was on Mo or a silicide.", "That check is of clean faces. Among spectators only two values were checked, water's binding among O on Ru and CO's barrier to burning among O on Rh (with 0.44 of a layer, against the measured 0.5), and the mean absolute error was 0.18 eV (20% of the mean size) in rev-vdW-DF2, 0.33 (37%) in r²SCAN+rVV10, 0.18 (21%) in optB88-vdW and 0.27 (30%) in RPBE. These are too few for a pass.", "A lower arrangement may exist. A fragment that is no step's reactant has seldom had such a start.", "Of 161 random states and tops on covered faces, a search twice as long from another seed found one lower by over 0.1 eV for 29 (18%), by 1.12 eV at most, and only a higher one for 25. It found one for 1 of the 2 that had none.", "In 14 random cases with no spin in the narrower cells, VASP's r²SCAN+rVV10 gave the saddles' heights over their two ends within 0.008 eV of this program's on average (1.0% of their mean size), and 0.04 eV at worst."], "outcome": "Its barrier is unknown, which doesn't show that the step is slow. The search with the potential found no path from these reactants to these products. That may mean that the layer leaves it no room or reacts with it, or only that the search failed.", "reaction_energy_eV": {"covered": {"rev-vdW-DF2": -0.03, "r²SCAN+rVV10": -0.12, "optB88-vdW": 0.22, "RPBE": 0.42, "range": "0.54 eV, 273% of their mean size (0.34 eV without RPBE)", "signs": "differ"}}, "doubts": ["Some of these results are doubtful; see the notes after them."], "notes_on_the_results": {"doubts": ["In rev-vdW-DF2 3 of 4 starts of Si2H6* didn't stay as they were. The lowest of those became SiH2SiH2* + 2 H*, 2.81 eV below the given state, which may be short-lived.", "On PET-MAD 35 of 56 starts of Si2H6* broke up, so it may split where it reaches the slab, as most of those starts put it in a ready hole in the layer. Its state is only the lowest that stayed whole.", "In rev-vdW-DF2 1 of 5 starts of SiH3SiH2* didn't stay as they were. The lowest of those became SiH2SiH2* + H*, 0.19 eV below the given state, which may be short-lived."]}, "run_times": ["a search for a fragment's layers with the learned potential PET-MAD (78 atoms): 1,186 s on 16 vCPUs (AMD EPYC).", "anneals by molecular dynamics, and relaxations with a learned potential, and not DFT (70 atoms): 137 s on one shared H100.", "relaxations with a learned potential, and not DFT (70 atoms): 1 s on one shared H100.", "rev-vdW-DF2 relaxation of a slab in our DFT code, 4 runs (70 atoms): 35 to 64 s each on 16 vCPUs (AMD EPYC).", "rev-vdW-DF2 single point on a slab in our DFT code, with a search for lower electronic states (70 atoms): 264 s on 16 vCPUs (AMD EPYC).", "a search for a fragment's poses with the learned potential PET-MAD (72 atoms): 119 s on 16 vCPUs (AMD EPYC).", "a search for a fragment's poses among spectators with the learned potential PET-MAD (78 atoms): 371 s on 16 vCPUs (Intel Xeon).", "a search for a step's saddles with the learned potential PET-MAD (79 atoms): 1,658 s on 16 vCPUs (Intel Xeon)."]}